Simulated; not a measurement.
{"property": "the formation energy and dipole of a step, from a vicinal face", "crystal": "fcc Ni", "terrace": "(111)", "step": "the A step (close-packed, with a square microfacet)", "vicinal_face": "(335)", "PBEsol_sizes_ang": {"terraces' width": 7.77, "step's period": 2.45, "step's height": 2.0}, "series": ["The A step (close-packed, with a square microfacet) on Ni(111), by the terraces' width", "The A step (close-packed, with a square microfacet) between (111) terraces, on the (335) faces of fcc crystals, by the crystal"], "method": "Plane-wave PAW DFT in VASP 6.6.1, in r²SCAN+rVV10, PBEsol, RPBE and LDA, with the dataset Ni (made for PBE), a cutoff of 400 eV and 0.3 eV of first-order Methfessel–Paxton smearing, from which the energies are extrapolated to none. In rVV10, b is 11.95. PBEsol relaxed the atoms, keeping their symmetry, until no force passed 0.009 eV/Å, with rough real-space projectors and 39 k-points in the whole zone. Each method's energy is a single point on that structure, stretched to the method's own bulk lattice, on 189 k-points in PBEsol and as dense a mesh in the others. Each slab's energy includes a small correction for the truncation of its Ewald sum. The runs began ferromagnetic, with collinear spins. There is no spin–orbit, zero-point or thermal term. No reconstruction was tried, though some real faces and edges have one.", "definitions": "A vicinal face is a regular staircase of terraces and steps, each one layer high. The step's energy is the face's energy less that of its terraces, for each period or length of step, so it includes the steps' interaction at this spacing. The terraces' part is read from a straight line through the energies of relaxed flat slabs of 4 to 13 layers, whose single points have 2025 k-points, at as many Ni atoms for the area projected on the terrace. That fit, and the mean that gives the terrace's work function, weight the thicker slabs more. The dipole is the fall in the work function from the flat terrace's, times the face's area for each period of step and the vacuum's permittivity, and is positive with its positive end outward. Each slab was cut from the bulk crystal with a centre of inversion, so that its two faces are alike, and no atom is held. Lengths are in Å, and atoms are listed from the outermost in. Neighbours are those within 2.94 Å as cut. An atom's move and the mean change in its distances to them are from the slab as cut. Its d centre is the mean energy of its filled d states, relative to the Fermi level. Its moment is that within its PAW sphere.", "known_errors": "This method missed our check against 13 measured step energies, some of which are free energies at high temperature. r²SCAN+rVV10's median error was 17% (PBEsol 11%, LDA 14%, RPBE 41%), within our mark of 20%, but only 61% of clearly different pairs came in the right order, where we asked for 80%. Its eight values on Cu, Ag, Pt and Pb were all within 20%, and two on TiN(100) within 31%. On Nb(110) it was five times the measured value, whose surface probably held oxygen. Its dipoles were 28% under the measured one on Cu(111), and 76% under on Pt(111). In PBEsol tests, steps' energies on Cu(111), Cu(100), Ru(0001), Mo(110) and Ir(111) stayed within ±1.5% in slabs 16 to 24 Å thick. Al's were up to 17% higher at 18 Å than at 24 Å with a denser k-mesh and wider smearing, and their dipoles were up to 3.5 times as large, or of the other sign. From 24 to 36 Å, four of Al's then stayed within ±3%, though their dipoles still moved by 10 to 28%. One on Ir(110) varied by ±9% from 18 to 30 Å, one on Pb(100) by ±10% from 18 to 24 Å, and one on Pb(111) by ±13% from 18 to 36 Å. On wide terraces of Cu and Ag, a k-mesh 1.7 times as dense each way moved them by 1 to 3%. Relaxing in each method moved those on Cu, Ru, Mo and TiN(100) by at most 0.5%. None of 13 steps found a lower structure when shaken in a cell twice as long.", "step_energy_meV_per_period": {"r²SCAN+rVV10": 472, "PBEsol": 445, "RPBE": 360, "LDA": 468}, "step_energy_meV_per_ang": {"r²SCAN+rVV10": 192.5, "PBEsol": 181.8, "RPBE": 143.4, "LDA": 193.4}, "agreement": "The methods agree on its sign, and their range is 26% of their mean.", "changes_in_PBEsol's_energy_per_period_in_numerical_checks": {"a slab about 13 Å thick in place of 18": "+0 meV (0%)", "a k-mesh about 1.25 times as coarse each way": "+0 meV (0%)", "the two flat slabs of the nearest thicknesses in place of the line through all": "+0 meV (0%)"}, "vicinal_face's_surface_energy_J_per_m2": {"r²SCAN+rVV10": 2.733, "PBEsol": 2.588, "RPBE": 1.909, "LDA": 2.811}, "vicinal_face's_work_function_eV": {"r²SCAN+rVV10": 4.74, "PBEsol": 4.97, "RPBE": 4.62, "LDA": 5.26}, "step_dipole_debye_per_period": {"r²SCAN+rVV10": 0.119, "PBEsol": 0.129, "RPBE": 0.116, "LDA": 0.124}, "change_in_PBEsol's_dipole_on_the_thinner_slab": "-0.003 debye (2%)", "in_PBEsol": {"missing_neighbours_per_period_beyond_the_terraces'": 2.0, "estimate_from_the_terrace's_energy_and_square_roots_of_neighbour_counts_meV_per_period": 556, "fall_in_the_step's_energy_by_relaxation_meV_per_period": 53, "slab": {"face": "(335)", "atoms": {"Ni": 33}, "thickness_in_the_terrace's_layers": 9.0, "cell_ang": [[2.448, 0.0, 0.0], [1.224, 8.027, 0.0], [0.0, 0.0, 28.9]], "upper_face's_atoms_that_lack_neighbours": ["Ni at 2.45 0.69 22.79; 7 neighbours; moved by +0.00 -0.05 -0.11; bonds -1.9%; d centre -1.67 eV; 0.73 μB", "Ni at 2.45 6.72 22.33; 9 neighbours; moved by +0.00 +0.00 -0.04; bonds -0.9%; d centre -1.85 eV; 0.69 μB", "Ni at 1.22 4.69 21.82; 9 neighbours; moved by +0.00 +0.02 -0.02; bonds -0.7%; d centre -1.85 eV; 0.69 μB", "Ni at 2.45 2.64 21.38; 10 neighbours; moved by +0.00 +0.02 +0.06; bonds +0.1%; d centre -1.86 eV; 0.66 μB"]}}, "terrace's_surface_energy_J_per_m2": {"r²SCAN+rVV10": 2.426, "PBEsol": 2.298, "RPBE": 1.683, "LDA": 2.5}, "terrace's_work_function_eV": {"r²SCAN+rVV10": 4.96, "PBEsol": 5.21, "RPBE": 4.83, "LDA": 5.5}, "bulk_lattices_ang": {"r²SCAN+rVV10": {"a": 3.47}, "PBEsol": {"a": 3.462}, "RPBE": {"a": 3.554}, "LDA": {"a": 3.426}}, "bulk_moments_muB": {"r²SCAN+rVV10": 0.73, "PBEsol": 0.63, "RPBE": 0.66, "LDA": 0.6}, "run_times": ["r²SCAN+rVV10 fit of a bulk lattice, in VASP (1 atoms): 470 s on 16 vCPUs (AMD EPYC).", "PBEsol fit of a bulk lattice, in VASP (1 atoms): 123 s on 16 vCPUs (AMD EPYC).", "RPBE fit of a bulk lattice, in VASP (1 atoms): 62 s on 16 vCPUs (Intel Xeon).", "LDA fit of a bulk lattice, in VASP (1 atoms): 122 s on 16 vCPUs (AMD EPYC).", "PBEsol relaxation of a slab, in VASP (33 atoms): 578 s on 32 vCPUs (AMD EPYC).", "r²SCAN+rVV10 single point of a slab, in VASP (33 atoms): 8,373 s on 32 vCPUs (AMD EPYC).", "PBEsol relaxation of a slab, in VASP, 11 runs (4 to 24 atoms): 81 to 776 s each on 16 vCPUs (AMD EPYC).", "r²SCAN+rVV10 single point of a slab, in VASP, 12 runs (4 to 13 atoms): 374 to 4,939 s each on 16 vCPUs (AMD EPYC, Intel Xeon).", "PBEsol single point of a slab, in VASP, 2 runs (33 atoms): 984 to 2,286 s each on 32 vCPUs (AMD EPYC).", "PBEsol single point of a slab, in VASP, 11 runs (4 to 24 atoms): 95 to 1,872 s each on 16 vCPUs (AMD EPYC).", "RPBE single point of a slab, in VASP (33 atoms): 2,889 s on 32 vCPUs (AMD EPYC).", "RPBE single point of a slab, in VASP, 10 runs (4 to 13 atoms): 90 to 1,719 s each on 16 vCPUs (AMD EPYC).", "LDA single point of a slab, in VASP (33 atoms): 1,747 s on 32 vCPUs (AMD EPYC).", "LDA single point of a slab, in VASP, 12 runs (4 to 13 atoms): 121 to 2,387 s each on 16 vCPUs (AMD EPYC, Intel Xeon)."]}